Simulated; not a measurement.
{"formula": "Tl3UF8", "space_group": "I4/mmm", "property": "electric field gradients and quadrupole couplings", "method": {"name": "r²SCAN+U (U = 1 eV on uranium)", "program": "dft", "known_error": "In our tests on 74 crystals, none a known magnet or with a U, 83 quadrupole couplings lay typically 10% from the measured ones, but small ones can be far off, and in four salts with nearly degenerate d orbitals Fe's Mössbauer splittings were mostly 1.6 to 3 times too large."}, "notes": ["The gradients are for atoms at rest. Vzz is the tensor's principal value of largest size. A site's number counts its element's sites in the structure's order.", "Spin–orbit coupling is left out, which can move the gradients at and beside Tl and U. In our tests it moved some heavy elements' by next to nothing, and Bi's in Bi₂Se₃ by over half.", "We haven't compared a gradient at Tl1 and Tl2 with measurement, so the known error doesn't cover it.", "The gradients are those of the magnetic state, whose order, uneven filling of the orbitals or slight distortion can give a site a gradient or an asymmetry that the structure's symmetry forbids. Where it makes a site's atoms differ, the largest is given.", "The remaining notes are on the crystal's structure and ground state.", "The ground state's moments on uranium are the spins alone, without the orbital moments that spin–orbit coupling brings. The real moments on uranium, and their order, may be quite different, or they may vanish.", "In our tests on UO₂, CeO₂ and CeF₃, the gap in r²SCAN+U was about 1 to 3 eV too narrow (against the measured gaps in Chen and Kaltsoyannis, J. Phys. Chem. C 126, 11426, 2022; Lukens et al., Chemical Science, 2023; and Itoh et al., Journal of Luminescence, 2009).", "With spin–orbit coupling a gap in r²SCAN+U is usually too narrow, so it needn't be nearer the real one than the gap without.", "r²SCAN+U can choose the wrong magnetic order, or give one to a crystal that really has none."], "caution": "The crystal's structure or ground state is in some doubt; see the notes after the results.", "structure": {"cell": {"a": 6.148, "c": 12.18}, "sites": [["Tl", "2a", 0, 0, 0], ["Tl", "4d", 0, 0.5, 0.25], ["U", "2b", 0, 0, 0.5], ["F", "16m", 0.2069, 0.2069, 0.3953]], "relaxed_in": "r²SCAN+U (U = 1 eV on uranium)", "starting_structure": "a calculated one, made by putting other elements into a structure from the Materials Project or the Crystallography Open Database and relaxing it with the learned potential PET-OMat"}, "values": {"sites": {"Tl1": {"Vzz_1e21_V_per_m2": 7.4, "asymmetry": 0.01}, "Tl2": {"Vzz_1e21_V_per_m2": -3.22, "asymmetry": 0.05}, "U": {"Vzz_1e21_V_per_m2": null}, "F": {"Vzz_1e21_V_per_m2": 5.58, "asymmetry": 0.15, "Vzz_axis": "towards a neighbouring U"}}}, "ground_state": {"method": "r²SCAN+U", "program": "dft", "energy_above_hull_meV_per_atom": 4, "magnetic_order": "ferromagnetic", "kind_of_order_is_decided_in_this_method": false}, "notes_on_the_results": {"notes": ["In 10²¹ V/m², Vzz comes out as +2.61 (asymmetry 0.01) at U. That isn't given as a value, since the f shell may be partly filled, and this calculation can't be relied on for which of its orbitals are filled.", "Among the atoms of F, Vzz lies along 4 different directions.", "By Löwdin's projections, F's p orbital along the axis of Vzz holds 1.78 electrons, and the two across it 1.87 each on average. These counts move charge from anions to cations, so they compare only between sites with like neighbours, and to about 0.03 electron. In our tests an imbalance of under 0.2 electron followed the gradient poorly.", "The remaining notes are on the crystal's structure and ground state.", "The magnetic order is undecided, since the lowest states are too close to rank with confidence.", "The gap depends on the order: in r²SCAN+U and on the same k-points, another state, with opposed spins and no net moment, has a gap that is 0.12 eV wider.", "The electrons with a U may settle in several states, and this is the lowest that a search found in this cell."]}, "run_times": {"this_property": ["r²SCAN+U single point with electric field gradients (12 atoms, 6×6×6 k-mesh, spin-polarised): 24 s on 16 vCPUs (Intel Xeon).", "r²SCAN+U single point (12 atoms, 6×6×6 k-mesh, spin-polarised): 35 s on 16 vCPUs (Intel Xeon).", "Together these used 16 vCPU-minutes."]}}